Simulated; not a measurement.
{"material": "amorphous SiO₂/largely crystalline HfO₂ with an oxide layer of 50% Eu and 50% Lu, at 10.9×10¹⁴ cations/cm²", "family": "thinner and thicker dipole layers between amorphous silica and largely crystalline hafnia", "design": {"dopant": "Eu", "codopant": "Lu", "share": 50, "cations": 12}, "added_cations_1e14_per_cm2": {"Eu": 5.44, "Lu": 5.44}, "method": "Learned potentials made this structure. NEP89 quenched the two films, and PET-MAD relaxed them, and then, with every mass set to 25 u, melted the middle of the stack at 5000 K, held it at 3200 K for 4.5 ps, cooled it to 1400 K in 9 ps and then to 100 K, and relaxed it. r²SCAN in VASP at 420 eV (PAW, Γ point, dipole correction) then relaxed it for up to 12 steps, towards 0.12 eV/Å. Atoms tagged 0 stayed where the potentials put them, and those tagged 2 moved as one body. A threshold shift is the vacuum step of a blank, which is the same stack with a layer of HfO₂, less this stack's. The learned potential is poor for open 4f shells, so it melted Y in place of Eu, and only the DFT relaxation tells the two apart. There Eu is trivalent, with its 4f electrons held in the core, so their levels are left out of the gap. Our DFT code has no PAW file of Eu, Gd or Yb with 4f in the core, so VASP calculated these cells. The undoped ones are our DFT code's. The blank's layer has as many cations as this one. What HSE06 adds to the blank is taken from a blank with eight. No cell was tested for whether bonds still join the silica to the hafnia.", "check_against_measurements": "At this dose the method failed its check. With La, Al and Y, mean shifts from the blank were 0.37 V off, where predicting no shift gives 0.29, though the three came out in the measured order. From the stack with no layer, which wasn't the check's zero, they were 0.20 V off. The measured values were interpolated or scaled from other doses, and the other elements and quantities are unchecked at this one. No measured shift was compared for Eu. No measured shift was compared for Lu.", "limits": "There is no silicon channel, gate metal or fixed charge, and the layer was put at the interface by hand. The potentials have no explicit long-range electrostatics. PET-MAD's energies favour large dipoles more than r²SCAN's do, so it probably exaggerates differences between layers. The slab's free faces can set its gap. The melt's height is fixed by an assumed volume for each oxide, which the added thickness mostly repeats.", "note": "This is one small glass. Its step scatters from glass to glass by 0.6 to 1.2 V, depending on the layer, so only the mean of many is a prediction. A state's shares are of its weight inside VASP's PAW spheres, and another division would give other shares.", "zero_of_the_shifts": "The blank only adds HfO₂ to HfO₂, which should shift nothing, yet its vacuum step lies 0.41 ± 0.05 V from that of the stack with no layer, for an unknown cause. So the zero of these shifts is unsure by about that much, and those from the blank were mostly more negative than the measured ones.", "threshold_shift_of_all_cells_V": {"mean": -0.545, "standard_error": 0.083, "cells": 128, "mean_from_the_stack_with_no_layer": -0.135}, "r2SCAN": {"vacuum_step_hafnia_less_silica_eV": -1.843, "slab_gap_eV": 3.656, "highest_filled_state_shares": {"Si": 0.0, "O": 0.94, "Hf": 0.0, "Lu": 0.02, "Eu": 0.04}, "lowest_empty_state_shares": {"Si": 0.0, "O": 0.14, "Hf": 0.86, "Lu": 0.0, "Eu": 0.01}, "threshold_shift_V": -0.009, "largest_force_left_eV_per_angstrom": 0.826, "dopants": {"Eu": {"effective_coordination_number": 5.19, "oxygen_bond_angstrom": 2.315, "share_of_its_oxygens_on_Si": 0.33, "share_of_its_oxygens_on_Hf": 0.5}, "Lu": {"effective_coordination_number": 4.83, "oxygen_bond_angstrom": 2.186, "share_of_its_oxygens_on_Si": 0.42, "share_of_its_oxygens_on_Hf": 0.38}}, "Si_O_Si_bridges": 41, "oxygens_on_one_Si": 14, "O_O_bonds": 0}, "structure_from_the_learned_potentials": {"cell_angstrom": [10.5, 10.5, 30.0], "elements": "Si O O O O O O Si O Si O O Si O Si Si O O O O O O O Si O Si Si Si O Si O O Si O Si O O O Si Si O O O O O O Si Si O O O O O O Si Si O O O O O Si Si O O O O Si O Si O Si Hf O O Hf O O Hf Hf Hf O O Hf O O Hf O O O O O O Hf Hf O O Hf O O O O O O O O Hf O O Hf O O Hf Hf O O Hf O O O O O O Hf O Hf O O O Hf O O O Hf Hf Hf Hf O O O O O Hf Hf O Lu Lu Eu Eu O Lu Eu O O O O Eu O O O O Lu Eu Lu O O O O Lu O O Eu O O", "tags": "111010101010111010011001010101100011111010010110000111001101001101000001211112221112221121212212111211121112221221221211222121111212212121212222111111111111111111111111111111", "positions_angstrom": [[9.44, 4.374, 14.399], [1.725, 6.123, 14.46], [10.448, 4.621, 10.82], [4.388, 4.452, 5.89], [2.629, 9.714, 11.638], [7.135, 4.186, 5.823], [2.033, 3.358, 11.358], [8.097, 5.47, 6.199], [4.576, 3.774, 10.749], [2.338, 1.19, 5.635], [6.359, 1.097, 9.635], [5.652, 2.505, 7.268], [5.82, 7.52, 9.457], [7.325, 6.93, 9.312], [8.623, 7.087, 13.449], [0.326, 8.301, 8.26], [8.236, 9.975, 10.598], [5.387, 7.601, 7.868], [7.51, 8.94, 6.801], [3.809, 1.563, 12.129], [6.728, 9.019, 15.587], [2.685, 3.723, 7.602], [7.8, 0.941, 7.392], [0.481, 3.15, 10.588], [9.202, 10.196, 5.246], [5.678, 4.943, 11.06], [0.176, 9.542, 5.577], [1.572, 8.65, 10.985], [9.549, 5.746, 5.498], [3.463, 2.649, 10.953], [8.628, 7.73, 11.945], [5.148, 8.707, 5.606], [6.307, 1.23, 8.039], [0.181, 9.492, 7.191], [3.039, 0.269, 12.816], [9.368, 5.624, 13.28], [9.6, 8.143, 9.329], [5.106, 6.384, 10.418], [7.329, 5.353, 8.896], [5.132, 10.328, 5.862], [5.899, 4.895, 12.626], [1.743, 5.409, 5.662], [5.978, 4.854, 8.104], [1.62, 7.189, 11.595], [0.517, 6.892, 7.469], [3.301, 1.893, 9.514], [6.24, 7.475, 15.333], [0.481, 6.482, 5.895], [0.49, 7.967, 5.11], [2.345, 2.781, 5.177], [3.814, 0.568, 5.317], [5.824, 8.987, 10.154], [1.552, 8.663, 9.332], [10.175, 1.973, 11.313], [2.765, 4.144, 6.032], [6.256, 7.944, 6.537], [7.116, 4.576, 10.304], [6.848, 6.761, 16.661], [8.501, 5.274, 7.774], [3.98, 10.121, 13.981], [6.557, 0.323, 5.2], [7.849, 10.387, 6.13], [6.637, 10.329, 10.638], [0.086, 9.363, 11.467], [1.267, 0.123, 5.005], [0.86, 2.662, 9.086], [5.297, 0.058, 7.488], [2.272, 2.344, 8.348], [1.971, 1.234, 7.218], [5.749, 4.013, 6.714], [7.004, 6.656, 5.919], [9.208, 8.713, 10.785], [9.95, 2.254, 24.56], [7.55, 9.174, 19.414], [7.028, 4.064, 21.255], [0.83, 5.925, 20.809], [10.45, 0.209, 19.86], [3.552, 4.003, 24.986], [2.11, 7.502, 23.465], [4.701, 5.751, 24.553], [3.092, 4.096, 18.774], [1.885, 2.4, 19.07], [9.367, 7.656, 17.664], [9.948, 5.754, 24.568], [5.95, 5.752, 22.968], [5.992, 0.501, 24.934], [0.919, 2.14, 20.773], [1.578, 4.027, 21.269], [8.801, 7.505, 24.995], [3.448, 3.9, 14.239], [8.804, 0.51, 24.994], [1.995, 0.513, 21.388], [8.802, 4.002, 24.99], [4.699, 9.249, 24.558], [1.091, 9.232, 20.791], [0.7, 9.247, 22.983], [4.44, 5.758, 18.182], [8.23, 3.906, 19.624], [9.511, 7.883, 14.558], [0.743, 4.005, 24.933], [7.154, 7.444, 21.332], [5.0, 0.219, 19.866], [10.104, 7.809, 20.574], [3.228, 9.25, 23.171], [4.681, 2.877, 18.461], [0.722, 9.323, 16.239], [3.364, 5.574, 15.479], [8.479, 2.255, 23.171], [0.744, 0.504, 24.933], [7.365, 7.504, 23.461], [9.515, 2.493, 20.24], [3.552, 7.502, 24.985], [9.951, 9.253, 24.57], [5.663, 5.852, 20.87], [8.478, 9.256, 23.184], [3.224, 5.752, 23.169], [8.439, 0.584, 19.638], [0.707, 2.253, 22.977], [7.162, 2.073, 19.284], [7.254, 0.392, 21.363], [0.698, 5.756, 22.981], [3.231, 2.251, 23.176], [5.993, 4.008, 24.933], [6.2, 5.105, 17.425], [3.553, 0.5, 24.989], [8.554, 7.328, 19.419], [2.549, 4.225, 16.808], [4.752, 7.631, 20.24], [4.235, 9.08, 17.455], [7.366, 0.505, 23.466], [2.023, 7.496, 21.398], [8.477, 5.755, 23.18], [5.992, 7.498, 24.929], [3.366, 7.618, 18.561], [7.363, 4.005, 23.461], [6.012, 9.251, 20.793], [4.699, 2.252, 24.565], [2.057, 5.905, 19.251], [5.953, 2.258, 22.983], [4.376, 4.357, 20.596], [0.742, 7.504, 24.943], [5.953, 9.248, 22.976], [2.114, 4.002, 23.46], [2.116, 0.501, 23.462], [9.804, 5.028, 15.819], [2.944, 9.137, 15.748], [5.653, 3.541, 14.143], [1.865, 2.61, 15.246], [10.101, 0.774, 12.949], [8.044, 3.522, 14.48], [1.127, 5.338, 12.422], [8.461, 2.176, 16.247], [2.002, 9.05, 19.056], [6.009, 1.671, 15.679], [8.577, 0.444, 14.61], [6.358, 0.292, 12.127], [5.469, 2.3, 20.674], [0.14, 1.954, 16.404], [7.099, 7.006, 14.005], [1.698, 0.817, 13.6], [0.192, 3.459, 13.852], [8.92, 9.295, 16.153], [6.282, 0.094, 14.206], [0.347, 6.851, 16.092], [8.823, 0.39, 17.644], [2.449, 7.154, 16.761], [7.814, 3.891, 17.64], [4.631, 7.32, 15.13], [0.924, 0.458, 17.676], [2.821, 0.793, 16.577], [9.588, 5.409, 19.861], [4.775, 0.853, 17.594], [5.342, 4.756, 15.719], [7.02, 5.784, 19.307]]}, "structure_after_r2SCAN": {"cell_angstrom": [10.5, 10.5, 30.0], "elements": "Si O O O O O O Si O Si O O Si O Si Si O O O O O O O Si O Si Si Si O Si O O Si O Si O O O Si Si O O O O O O Si Si O O O O O O Si Si O O O O O Si Si O O O O Si O Si O Si Hf O O Hf O O Hf Hf Hf O O Hf O O Hf O O O O O O Hf Hf O O Hf O O O O O O O O Hf O O Hf O O Hf Hf O O Hf O O O O O O Hf O Hf O O O Hf O O O Hf Hf Hf Hf O O O O O Hf Hf O Lu Lu Eu Eu O Lu Eu O O O O Eu O O O O Lu Eu Lu O O O O Lu O O Eu O O", "tags": "111010101010111010011001010101100011111010010110000111001101001101000001211112221112221121212212111211121112221221221211222121111212212121212222111111111111111111111111111111", "positions_angstrom": [[9.32, 4.3, 14.087], [1.684, 5.987, 14.339], [10.567, 4.852, 10.615], [4.388, 4.452, 5.89], [2.699, 9.86, 11.445], [7.135, 4.186, 5.823], [1.933, 3.364, 11.301], [8.097, 5.47, 6.199], [4.47, 3.927, 10.684], [2.338, 1.19, 5.635], [6.383, 1.174, 9.625], [5.652, 2.505, 7.268], [5.849, 7.602, 9.452], [7.337, 6.965, 9.287], [8.643, 7.062, 13.335], [0.326, 8.301, 8.26], [8.271, 10.103, 10.7], [5.387, 7.601, 7.868], [7.51, 8.94, 6.801], [3.815, 1.708, 12.145], [6.818, 8.889, 15.564], [2.685, 3.723, 7.602], [7.8, 0.941, 7.392], [0.397, 3.298, 10.437], [9.202, 10.196, 5.246], [5.655, 5.022, 11.028], [0.176, 9.542, 5.577], [1.625, 8.744, 10.92], [9.549, 5.746, 5.498], [3.417, 2.751, 10.936], [8.656, 7.836, 11.905], [5.148, 8.707, 5.606], [6.307, 1.23, 8.039], [0.181, 9.492, 7.191], [3.024, 0.348, 12.697], [9.358, 5.596, 13.034], [9.573, 8.237, 9.299], [5.153, 6.508, 10.464], [7.323, 5.385, 8.886], [5.132, 10.328, 5.862], [5.896, 4.874, 12.577], [1.743, 5.409, 5.662], [5.978, 4.854, 8.104], [1.722, 7.32, 11.624], [0.517, 6.892, 7.469], [3.279, 1.92, 9.54], [6.295, 7.372, 15.228], [0.481, 6.482, 5.895], [0.49, 7.967, 5.11], [2.345, 2.781, 5.177], [3.814, 0.568, 5.317], [5.903, 9.074, 10.143], [1.574, 8.639, 9.284], [9.863, 2.237, 11.073], [2.765, 4.144, 6.032], [6.256, 7.944, 6.537], [7.09, 4.61, 10.288], [6.852, 6.582, 16.504], [8.501, 5.274, 7.774], [3.906, 10.131, 13.862], [6.557, 0.323, 5.2], [7.849, 10.387, 6.13], [6.66, 10.437, 10.648], [0.145, 9.458, 11.374], [1.267, 0.123, 5.005], [0.831, 2.688, 9.003], [5.297, 0.058, 7.488], [2.272, 2.344, 8.348], [1.971, 1.234, 7.218], [5.749, 4.013, 6.714], [7.004, 6.656, 5.919], [9.241, 8.813, 10.76], [9.947, 2.357, 24.349], [7.646, 9.241, 19.27], [7.082, 4.16, 21.083], [0.855, 6.024, 20.617], [10.495, 0.325, 19.696], [3.55, 4.106, 24.776], [2.107, 7.605, 23.254], [4.698, 5.854, 24.342], [3.114, 4.228, 18.59], [2.129, 2.416, 18.967], [9.432, 7.56, 17.479], [9.946, 5.856, 24.358], [5.947, 5.855, 22.757], [5.989, 0.604, 24.723], [0.989, 2.236, 20.577], [1.612, 4.13, 21.067], [8.798, 7.608, 24.784], [3.408, 3.996, 14.032], [8.801, 0.613, 24.784], [1.997, 0.584, 21.207], [8.799, 4.105, 24.779], [4.696, 9.352, 24.348], [1.083, 9.303, 20.588], [0.697, 9.35, 22.772], [4.38, 5.901, 17.902], [8.295, 4.004, 19.455], [9.521, 7.787, 14.496], [0.74, 4.108, 24.722], [7.162, 7.527, 21.154], [5.05, 0.288, 19.668], [10.108, 7.876, 20.422], [3.225, 9.353, 22.96], [4.876, 3.171, 18.152], [0.671, 9.456, 16.049], [3.419, 5.616, 15.344], [8.477, 2.358, 22.96], [0.741, 0.606, 24.722], [7.363, 7.607, 23.251], [9.605, 2.596, 20.002], [3.549, 7.604, 24.775], [9.948, 9.356, 24.359], [5.713, 5.98, 20.669], [8.476, 9.359, 22.973], [3.221, 5.855, 22.959], [8.501, 0.665, 19.46], [0.704, 2.356, 22.767], [7.248, 2.148, 19.076], [7.29, 0.488, 21.169], [0.695, 5.859, 22.77], [3.228, 2.354, 22.966], [5.99, 4.111, 24.723], [6.106, 4.985, 17.321], [3.55, 0.603, 24.779], [8.592, 7.374, 19.217], [2.518, 4.315, 16.668], [4.804, 7.738, 19.995], [4.147, 9.161, 17.235], [7.364, 0.608, 23.256], [2.038, 7.594, 21.202], [8.475, 5.858, 22.969], [5.989, 7.601, 24.718], [3.36, 7.706, 18.324], [7.36, 4.108, 23.25], [6.087, 9.333, 20.577], [4.696, 2.355, 24.355], [2.04, 5.97, 19.043], [5.95, 2.361, 22.772], [4.426, 4.506, 20.341], [0.74, 7.607, 24.732], [5.95, 9.351, 22.765], [2.112, 4.104, 23.25], [2.113, 0.604, 23.252], [9.738, 4.916, 15.521], [2.809, 9.24, 15.573], [5.546, 3.462, 13.94], [1.771, 2.711, 15.085], [9.99, 1.01, 12.774], [7.936, 3.445, 14.172], [1.251, 5.429, 12.265], [8.454, 2.225, 16.116], [1.912, 9.064, 18.828], [5.946, 1.646, 15.529], [8.588, 0.376, 14.558], [6.3, 0.537, 12.08], [5.509, 2.394, 20.491], [0.136, 2.084, 16.426], [7.119, 6.968, 13.856], [1.649, 0.869, 13.412], [0.017, 3.273, 13.62], [8.973, 9.257, 16.056], [6.279, -0.055, 14.147], [0.328, 6.699, 15.873], [8.885, 0.378, 17.509], [2.395, 7.236, 16.528], [7.886, 3.992, 17.492], [4.69, 7.262, 14.984], [0.888, 0.493, 17.518], [2.714, 0.85, 16.373], [9.625, 5.495, 19.674], [4.657, 0.962, 17.416], [5.301, 4.609, 15.596], [7.03, 5.844, 19.124]]}, "run_times": ["melt and quench of 2 cells with the learned potential PET-MAD, 64 runs (174 atoms): 2,977 to 5,186 s each on 4 vCPUs (AMD EPYC, Intel Xeon).", "r²SCAN relaxation in VASP, 128 runs (174 atoms): 2,202 to 7,858 s each on 16 vCPUs (AMD EPYC, Intel Xeon).", "HSE06 single point in VASP, 4 runs (174 atoms): 1,638 to 2,605 s each on 16 vCPUs (AMD EPYC, Intel Xeon)."]}